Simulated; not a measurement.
{"formula": "BaAg2Al5", "space_group": "Immm", "property": "electric field gradients and quadrupole couplings", "method": {"name": "r²SCAN", "program": "dft", "known_error": "In our tests on 74 crystals, 83 quadrupole couplings of various elements lay typically 10% from the measured ones, and within 25% four times in five, though small ones can be far off."}, "notes": ["The gradients are for atoms at rest. Vzz is the tensor's principal value of largest size. A coupling is the size of eQVzz/h, for the isotope's tabulated quadrupole moment Q (Stone, IAEA, INDC(NDS)-0833, 2021). A site's number counts its element's sites in the structure's order."], "caution": "Some of these results are doubtful; see the notes after them.", "values": {"sites": {"Ba": {"Vzz_1e21_V_per_m2": 6.5, "asymmetry": 0.26, "isotope": "137Ba", "quadrupole_coupling_size_MHz": 37.1, "highest_NQR_line_MHz": 18.8}, "Ag": {"Vzz_1e21_V_per_m2": 0.91, "asymmetry": 0.53}, "Al1": {"Vzz_1e21_V_per_m2": -2.12, "asymmetry": 0.16, "Vzz_axis": "along c (towards a neighbouring Ag)", "isotope": "27Al", "quadrupole_coupling_size_MHz": 7.5, "highest_NQR_line_MHz": 2.24}, "Al2": {"Vzz_1e21_V_per_m2": -1.92, "asymmetry": 0.07, "Vzz_axis": "towards a neighbouring Al", "isotope": "27Al", "quadrupole_coupling_size_MHz": 6.79, "highest_NQR_line_MHz": 2.04}}}, "structure": {"cell": {"a": 4.277, "b": 7.499, "c": 10.325}, "sites": [["Ba", "2a", 0, 0, 0], ["Ag", "4j", 0.5, 0, 0.2566], ["Al", "2d", 0.5, 0, 0.5], ["Al", "8l", 0, 0.1827, 0.3566]], "relaxed_in": "r²SCAN", "starting_structure": "a calculated one from the Alexandria database"}, "ground_state": {"method": "r²SCAN", "program": "dft", "energy_above_hull_meV_per_atom": 20, "magnetic_order": "none"}, "notes_on_the_results": {"notes": ["By Löwdin's projections, Al1's p orbital along the axis of Vzz holds 0.86 electrons, and the two across it 0.69 each on average; Al2's p orbital along the axis of Vzz holds 0.83 electrons, and the two across it 0.71 each on average. These counts move charge from anions to cations, so they compare only between sites with like neighbours, and to about 0.03 electron. In our tests an imbalance of under 0.2 electron followed the gradient poorly.", "At Ba and Ag, a coarser mesh of k-points may change the gradient by up to a quarter, or by 0.04 × 10²¹ V/m² where it is small."]}, "run_times": {"this_property": ["r²SCAN single point with electric field gradients, 2 runs (8 atoms): 9 s (1,215 k-points) and 20 s (2,400 k-points) on 16 vCPUs (AMD EPYC).", "r²SCAN single point (8 atoms, 540 k-points): 19 s on 4 vCPUs (AMD EPYC).", "Together these used 9.0 vCPU-minutes."]}}